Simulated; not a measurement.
{"fragment": "TaH2(NH3)Cp2", "formula": "TaC10H15N", "abbreviations": {"Cp": "cyclopentadienyl, C5H5"}, "face": "ε-TaN(10-11)", "about": "Part of a network of reactions for the thermal atomic layer deposition of TaN on itself. The slab was cut from the crystal at rev-vdW-DF2's lattice (a = 5.210, c = 2.913 Å), and is 9.2 Å thick, with its lowest 58% of atoms held and N outermost. In rev-vdW-DF2 it had the lowest surface energy of 12 endings with the film's own formula, of 4 low-index faces that aren't polar, each in its smallest cell. In rev-vdW-DF2's tests of this slab with Cl, CO and an adatom, a finer k-mesh than the energies' moved an energy of adsorption by up to 0.02 eV (0.7%), a wider cell (where the site was the same) by 0.006 eV (0.3%), and more held layers by 0.03 eV (1.1%), where the percentages are of those energies' mean size. Vibrations are taken on a rigid slab, so by the reduced mass the stretch of a bond to one of its N, other than H's, can be a quarter or more too low. The film is taken to be this form of the crystal, though it may grow in another, or be amorphous.", "method": "Plane-wave PAW DFT. rev-vdW-DF2 made the structures and vibrations, from starts that learned potentials proposed, and r²SCAN+rVV10, optB88-vdW and RPBE are single points on those structures. optB88-vdW is close kin to rev-vdW-DF2, so their agreement shows little, and RPBE has no dispersion, so it binds large fragments too weakly. A star marks what is adsorbed. Each fragment is alone in its cell on a clean face, where a film that grows is crowded and rough. Energies are electronic, with no zero-point energy unless they say so. The slab is Ta84N84, with its lowest 98 atoms held, in a cell of 1.96 nm² by 27.5 Å, with a dipole correction. Its k-mesh is 2×2 shifted for structures and 2×2 shifted for energies, which are extrapolated from a Gaussian smearing of 0.2 eV. Each energy had a search for lower electronic states. rev-vdW-DF2's also tested for a magnet, and the other methods have spin only where it found one. Free molecules and solids were relaxed in rev-vdW-DF2 too, in cells and meshes of their own, and each method has one cutoff for them and the slab. Atoms count as bonded within 1.22 times the sum of their covalent radii plus 0.1 Å, and hollows of different stacking aren't told apart. Wavenumbers are with the slab held still, so by the reduced mass the stretch of a bond to one of its atoms is too low, by up to about half where that atom is much the lighter.", "search": "The learned potential PET-MAD relaxed 112 starts, which were made by docking it at random sites. It then tried 96 changes to the lowest. Another learned potential relaxed 144 more starts. DFT relaxed 4 of the proposed structures.", "known_errors": ["Against 9 binding energies of H, O and small molecules on Ru, Rh and Ir, derived from measurements, the mean absolute error was 0.33 eV (29% of the mean size) in rev-vdW-DF2, 0.49 (43%) in r²SCAN+rVV10, 0.33 (29%) in optB88-vdW and 0.29 (25%) in RPBE. In rev-vdW-DF2, all of them were too strong. RPBE's error is mostly that of NH₃ and two alkanes, which it binds too weakly or not at all. In rev-vdW-DF2, 7 differences between them of over 0.2 eV (0.61 on average) were 25% off, and 100% had the right sign. So rev-vdW-DF2 missed our pass mark (0.2 eV and 25%, with differences under 50% off and 85% right in sign). Trends between faces are barely tested. No measured case had a halogen, a precursor or a large ligand, or was on Mo or a compound.", "In all 26 whole reactions that were checked against tabulated enthalpies (of metal halides, carbonyls and RuO₄), all four methods put the way from the gaseous precursor to the film too far uphill, by a mean 1.6 to 1.9 eV a molecule (47% to 57% of the mean size). Their spread doesn't show this error, and how it's shared among the steps is unknown.", "A random 75 early fragments were searched again, about three times as hard and from another seed. In rev-vdW-DF2 that found a state over 0.1 eV lower (3% of a mean formation energy) in 6 of them, by at most 0.8 eV. The larger ones among them had had about 50 to 65 starts on PET-MAD, where later ones have 112."], "first_starts_that_became_something_else_on_PET-MAD": {"TaH(NH3)Cp2* + H*": 33, "TaH2Cp2* + NH3*": 2, "TaH(cyclo[CCHCHCHCH])(NH3)(Cp)* + 2 H*": 2, "TaH2(NH3)(Cp)* + (Cp)*": 2, "others": 7}, "formation_energy_eV": {"reaction": "Ta(solid) + 10 CH4(g) + NH3(g) → TaH2(NH3)Cp2* + 14 H2(g)", "rev-vdW-DF2": 6.77, "r²SCAN+rVV10": 7.62, "optB88-vdW": 6.62, "RPBE": 10.8, "range": "4.18 eV, 53% of their mean size (1.00 eV without RPBE)", "signs": "agree"}, "in_rev-vdW-DF2": {"bonded": "Ta to 1 N and 2 Ta; C to 1 Ta (×3); C to 2 Ta; H to 1 Ta (×2)", "bonds_to_the_slab_Å": {"Ta1–N(s)": [2.03], "Ta1–Ta(s)": [3.06, 3.09], "C12–Ta(s)": [2.34], "C14–Ta(s)": [2.35, 2.64], "C18–Ta(s)": [2.53], "C20–Ta(s)": [2.38], "H22–Ta(s)": [1.92], "H23–Ta(s)": [1.94]}, "own_bonds_Å": {"Ta1–C2": 2.42, "Ta1–C4": 2.41, "C2–C4": 1.43, "Ta1–C6": 2.45, "C4–C6": 1.43, "Ta1–C8": 2.46, "C6–C8": 1.43, "Ta1–C10": 2.45, "C2–C10": 1.42, "C8–C10": 1.42, "C12–C14": 1.51, "Ta1–C16": 2.32, "C14–C16": 1.55, "C16–C18": 1.53, "C12–C20": 1.43, "C18–C20": 1.41, "Ta1–H22": 2.02, "Ta1–H23": 1.91, "Ta1–N24": 2.33}, "bader_charge_e": -0.74, "bader_charges_e": {"Ta1": 1.92, "C2": -0.15, "C4": -0.15, "C6": -0.17, "C8": -0.16, "C10": -0.12, "C12": -0.32, "C14": -0.36, "C16": -0.27, "C18": -0.18, "C20": -0.13, "N24": -1.05}, "work_function_eV": {"clean": 4.27, "with_it": 3.36}, "d_band_centre_of_the_bonded_atoms_when_clean_eV": 0.9, "largest_move_of_a_slab_atom_Å": 0.21, "wavenumbers_cm-1": "54 57 61 121 129 140 150 178 205 220 240 262 276 287 303 304 319 335 396 499 577 580 591 615 632 661 691 732 742 771 781 807 808 814 822 831 856 871 888 898 911 944 980 985 996 1009 1022 1053 1060 1063 1085 1111 1124 1191 1223 1236 1252 1264 1326 1348 1365 1383 1416 1421 1425 1451 1571 1595 2636 2789 3064 3075 3088 3123 3129 3139 3148 3155 3157 3331 3442", "poses_and_their_eV_above_it_on_the_structures_mesh": [["Ta to 1 N and 2 Ta; C to 1 Ta (×3); C to 2 Ta; H to 1 Ta (×2)", 0.0], ["Ta to 1 N and 3 Ta; C to 1 Ta (×2); H to 1 Ta (×2); H to 2 Ta", 0.24], ["Ta to 1 N and 2 Ta; C to 1 Ta; H to 2 Ta; H to 1 Ta", 0.52]], "structure_Å": "Ta1 0.00 0.00 1.70; C2 -0.45 -0.01 4.08; H3 0.36 -0.21 4.78; C4 -1.30 -0.98 3.48; H5 -1.29 -2.05 3.64; C6 -2.24 -0.28 2.66; H7 -3.07 -0.72 2.11; C8 -1.93 1.12 2.75; H9 -2.47 1.94 2.28; C10 -0.83 1.28 3.63; H11 -0.36 2.22 3.89; C12 3.83 2.62 1.36; H13 4.91 2.58 1.54; C14 2.96 1.40 1.16; H15 3.54 0.47 1.41; C16 1.66 1.60 1.98; H17 1.90 1.38 3.06; C18 1.64 3.13 1.94; H19 0.81 3.74 2.29; C20 2.97 3.60 1.94; H21 3.28 4.60 2.23; H22 -1.08 1.15 0.45; H23 -0.16 -1.85 1.26; N24 1.80 -1.17 2.60; H25 1.51 -1.94 3.21; H26 2.46 -0.58 3.13; H27 2.31 -1.62 1.82; Ta(s) -0.32 0.72 -1.26; Ta(s) 0.54 -2.07 -0.54; N(s) 1.11 -0.18 0.01; Ta(s) 2.56 3.49 -0.40; Ta(s) 2.92 0.19 -0.85"}, "notes_on_the_results": {"doubts": ["It has a ring that lies on the slab, and holds its Ta by only one carbon, so it's well on the way to splitting."]}, "run_times": ["a search for a fragment's poses with the learned potential PET-MAD (195 atoms): 3,911 s on 16 vCPUs (Intel Xeon).", "relaxations with a learned potential, and not DFT (195 atoms): 35 s on one shared H100.", "rev-vdW-DF2 relaxation of a slab, 5 runs (168 to 195 atoms): 202 to 3,538 s each on 16 vCPUs (AMD EPYC, Intel Xeon).", "a run of the DFT code that needed more memory, 2 runs (168 to 195 atoms): 312 to 538 s each on 16 vCPUs (AMD EPYC).", "rev-vdW-DF2 single point on a slab, with a search for lower electronic states, 2 runs (168 to 195 atoms): 611 to 890 s each on 32 vCPUs (AMD EPYC).", "r²SCAN+rVV10 single point on a slab, with a search for lower electronic states, 2 runs (168 to 195 atoms): 693 to 1,000 s each on 16 vCPUs (AMD EPYC, Intel Xeon).", "optB88-vdW single point on a slab, with a search for lower electronic states, 2 runs (168 to 195 atoms): 235 to 496 s each on 16 vCPUs (AMD EPYC, Intel Xeon).", "RPBE single point on a slab, with a search for lower electronic states, 2 runs (168 to 195 atoms): 184 to 431 s each on 16 vCPUs (AMD EPYC, Intel Xeon).", "rev-vdW-DF2 single point on a slab, with a search for lower electronic states (168 atoms): 192 s on 16 vCPUs (AMD EPYC).", "rev-vdW-DF2 force constants of an adsorbate by finite differences in the DFT code, 5 runs (195 atoms): 2,497 to 5,042 s each on 16 vCPUs (AMD EPYC, Intel Xeon)."]}